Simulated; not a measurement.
{"formula": "CaCu3Ru4O12", "space_group": "Im-3", "property": "a calculation that gave no result", "of": {"calculation": "a calculation of masses in HSE06", "settings": {"carriers": "both"}}, "method": {"name": "a calculation of masses in HSE06, for the crystal as relaxed in r²SCAN", "program": "dft"}, "notes": ["The remaining notes are on the crystal's structure and ground state.", "r²SCAN binds monovalent Cu in oxides too weakly against divalent Cu and the metal, by about 0.1 eV for each Cu atom in our test against measurement. So it makes Cu₂O unstable against CuO and Cu, though the real one is stable.", "Without a U, r²SCAN can turn an insulating oxide or halide with moments into a metal.", "r²SCAN can give a metal moments that are too large, or that the real one lacks, and can choose the wrong order."], "caution": "The crystal's structure or ground state is in some doubt; see the notes after the results.", "structure": {"cell": {"a": 7.412}, "sites": [["Ca", "2a", 0, 0, 0], ["Cu", "6b", 0, 0.5, 0.5], ["Ru", "8c", 0.25, 0.25, 0.25], ["O", "24g", 0, 0.1724, 0.3082]], "relaxed_in": "r²SCAN", "starting_structure": "a measured one from the Crystallography Open Database"}, "ground_state": {"method": "r²SCAN", "program": "dft", "energy_above_hull_meV_per_atom": 5, "magnetic_order": "ferrimagnetic"}, "notes_on_the_results": {"notes": ["It was stopped before it finished.", "The remaining notes are on the crystal's structure and ground state.", "The ground state leaves out spin–orbit coupling, which is strong on Ru, and can change or remove the moments, and with them the order and any gap."]}, "run_times": {"this_calculation": ["HSE06 single point with band energies, 121 runs (20 atoms, 5×5×5 k-mesh, spin-polarised): from 12 min to 26 min (both of those: bands at 8 k-points) on 32 vCPUs, summing to 39 h."]}}